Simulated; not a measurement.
{"formula": "Cu2MgSiSe4", "space_group": "Pmn2_1", "property": "point defect", "of": {"defect": "F on Se's site", "site": ["Se", "4b", 0.2315, 0.8409, 0.8678]}, "method": {"name": "HSE06 supercell at one k-point, with the atoms relaxed from where r²SCAN left them after a search in PBEsol, and corrected for its size, with r²SCAN's changes of energy in a larger supercell of 160 atoms", "program": "VASP 6.6.1, with our DFT code for the band gap and the permittivities, and pydefect 0.10.1 for the correction", "known_error": "Twenty donors' levels were 0.13 eV from measured ones on average, but the eight deeper than 0.1 eV were 0.3 off and the worst 1.2; those tests had no larger supercell and no relaxation in the hybrid."}, "notes": ["Only the nearest neighbours are listed, so longer bonds may be left out. An element's sites are numbered in the order in which the structure lists them.", "The remaining notes are on the crystal's structure and ground state.", "r²SCAN puts Cu's and Ag's filled d levels too high, so such a compound's gap is typically 0.6 to 1.1 eV too narrow, and can close."], "values": {"host_band_gap_eV": 2.17, "stable_charges": [1, -1], "transition_levels": [{"charges": "+1/-1", "above_valence_band_eV": 1.32, "below_conduction_band_eV": 0.85}]}, "structure": {"cell": {"a": 7.955, "b": 6.782, "c": 6.514}, "sites": [["Cu", "4b", 0.2474, 0.177, 0], ["Mg", "2a", 0, 0.3461, 0.4889], ["Si", "2a", 0, 0.6764, 0.9913], ["Se", "2a", 0, 0.3533, 0.8868], ["Se", "2a", 0, 0.6967, 0.344], ["Se", "4b", 0.2315, 0.8409, 0.8678]], "relaxed_in": "r²SCAN", "starting_structure": "a measured one from the Crystallography Open Database"}, "ground_state": {"method": "r²SCAN", "program": "our DFT code", "energy_above_hull_meV_per_atom": 14, "magnetic_order": "none"}, "notes_on_the_results": {"notes": ["Charges from +1 to −1 were calculated, in a supercell of 64 atoms whose images lie 12.3 Å apart. There, at one mean-value k-point, away from Γ, VASP relaxed 41 defect structures with PBEsol, and then, with r²SCAN, the best at each charge that the defect held. A relaxation stops, often at its first step in the second functional, once it is predicted to gain under 4 meV more in the first or 8 meV in the second, and that gain is counted. One that runs out of steps may have up to 50 meV left. The size correction (after Kumagai and Oba) uses a static permittivity of 8.8 to 9.3 by axis. Each of three sites of Se had its own search through the charges. The numbers here are for the site Se3, on which the defect costs least in r²SCAN, to within 0.05 eV, at a charge of −1.", "VASP then relaxed the perfect cell and four of the defect's structures in HSE06, on the same lattice. The perfect cell's atoms moved by up to 0.03 Å, which gained 0.08 eV, and the defect's structures were given the same moves beforehand. The valence-band top is the perfect cell's highest level, moved by r²SCAN's step from its k-point to the true top. The gap of 2.17 eV is HSE06's by our DFT code on r²SCAN's structure, plus the 0.07 eV by which relaxing widened it at the cell's k-point.", "With r²SCAN, VASP also relaxed the states that are stable or nearly so in a larger supercell, of 160 atoms whose images lie 15.9 Å apart, and corrected them likewise. That changed their energies by +0.02 eV at +1, +0.08 eV at 0 and +0.08 eV at −1. HSE06 wasn't run in that cell, and its energies at those charges are given the same changes.", "As the Fermi level rises through the gap, the defect's charge goes from +1 to −1. (+1/−1) lies 1.32 eV above the valence-band top and 0.85 eV below the conduction-band bottom. It takes more than one electron at once (negative U), and there the charge 0 lies 0.47 eV higher.", "Counting from the valence-band top, the study from r²SCAN's energies, in HSE06's gap of 2.10 eV on r²SCAN's structure, has (+1/−1) at 1.22 eV.", "At a charge of +1, it has 1 Si at 1.71 Å and 1 Mg at 2.15 Å, where Se had 1 Si at 2.28 Å, 2 Cu at 2.42 to 2.45 Å and 1 Mg at 2.60 Å (of which 2 Cu are now 3.68 Å away), and lies 0.9 Å off the site, and 2 Cu atoms have moved 0.6 to 0.7 Å away from the defect's site. At a charge of −1, it has 1 Mg at 1.84 Å and 2 Cu at 2.18 to 2.54 Å, where Se had 1 Si at 2.28 Å, 2 Cu at 2.42 to 2.45 Å and 1 Mg at 2.60 Å (of which 1 Si is now 3.05 Å away), and lies 1.1 Å off the site, and one Cu atom has moved 1.0 Å towards the defect's site.", "The defect's own relaxation in HSE06 gained 0.01 eV at +1, 0.01 eV at 0 and 0.02 eV at −1.", "The following capture's numbers are only for information, and aren't settled, since one of its two states isn't counted as stable. At a charge of 0 the defect can capture an electron from the conduction-band bottom, which frees 1.32 eV. The atoms then move, by 15.9 amu^½ Å in mass-weighted distance, and give 1.39 eV to phonons, which is more than that, so it gives off no light. Of that relaxation, 0.06 eV is the correction for the cell's size, mostly for the ions' polarisation beyond it. The motion and its forces are only those within the cell. By the forces that set off that motion, the phonons' mean energy is 21 meV, and so the Huang–Rhys factor is 65. The two states' parabolas cross 0.00 eV up, which is the classical barrier to capture without light. Any error in HSE06's gap passes into these energies. This capture is at the level (0/−1), 0.85 eV above the valence-band top and 1.32 eV below the conduction-band bottom. That isn't among the levels above, since the state at a charge of 0 misses being stable by 0.47 eV where it comes nearest. In that state, with one unpaired electron and 63% of the atoms' spin on one Si and one Se, it has 1 Si at 1.85 Å and 1 Mg at 1.92 Å, where Se had 1 Si at 2.28 Å, 2 Cu at 2.42 to 2.45 Å and 1 Mg at 2.60 Å (of which 2 Cu are now 3.65 to 3.77 Å away), and lies 1.1 Å off the site.", "The levels on the other sites are only for information, and are from r²SCAN's energies in the first supercell, counted from HSE06's valence-band top. On Se1 it costs 0.11 eV less in mid-gap, and has (+1/−1) at 1.32 eV. On Se2 it costs 0.04 eV less in mid-gap, and has (+1/−1) at 1.22 eV."]}, "run_times": {"this_property": ["Our DFT code, r²SCAN single point (16 atoms, 36 k-points): 23 s on 4 vCPUs (AMD EPYC).", "Our DFT code, HSE06 single point with band energies (16 atoms, 54 k-points, bands at 5 k-points): 5.0 min on 16 vCPUs (AMD EPYC).", "Our DFT code, r²SCAN single point with band energies (16 atoms, 54 k-points, bands at 4 k-points): 20 s on 4 vCPUs (AMD EPYC).", "Our DFT code, r²SCAN DFPT Γ-point phonons, permittivity and Born charges with their ground state (16 atoms, 72 k-points, further k-points of its own for the field's response): 10 min on 4 vCPUs (Intel Xeon 6975P-C).", "pydefect, finite-size charge corrections, 54 runs: 2 to 4 s each on 4 vCPUs, summing to 2.3 min.", "Its runs, timed or not, include those on the perfect crystal, and the semilocal search for the defect's structures."]}}